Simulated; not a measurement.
{"formula": "SrSi2O5", "space_group": "Cmce", "property": "core-level shift in X-ray photoemission", "of": {"line": "Sr 3d", "reference": "strontium, in space group 225"}, "method": {"name": "r²SCAN without spin–orbit coupling, with a core electron taken out of one atom in a supercell of 96 atoms, and the valence electrons relaxed (ΔSCF). Our own script subtracts the reference crystal's result", "program": "VASP 6.6.1, with our DFT code and pydefect 0.10.1 for a charged supercell's images", "known_error": "In our tests on 16 lines of oxides with a gap, 11 shifts were 0.4 to 1.5 eV above the measured ones, by 1.1 on average, and the others, which were Ti's and those of the narrow-gap Bi₂O₂Se, were up to 0.8 below them."}, "notes": ["The hole leaves the supercell charged. The screening part includes a correction of +0.59 eV for its periodic images, with the electrons' permittivity of 3.1 to 3.3 that our DFT code gives in r²SCAN.", "Counted from the valence band's top, as the known error's measurements of such crystals are too, a shift tells as much of that top as of the atom's charge. Counted from the Fermi level, as most spectra are, the line would lie higher by up to that top's real distance from the conduction band. The top is r²SCAN's, whose error differs between kinds of state, so a small shift between two crystals with unlike tops may be the functional's.", "A positive shift is a higher binding energy than the reference's. The initial-state part is from the level's depth in the ground state, and the screening part is positive where the hole is screened less well than in the reference. Satellites, vibrations and surfaces are left out.", "The level's depth is from the crystal's own cell, and the screening part from two runs of the supercell with the same settings, with the hole and without. There the hole's atom is a species of its own, and the others may have softer PAW files.", "The reference was calculated at its measured structure.", "The remaining notes are on the crystal's structure and ground state.", "The gap in r²SCAN is typically 20 to 30% too narrow, by our tests."], "caution": "The crystal's structure or ground state is in some doubt; see the notes after the results.", "structure": {"cell": {"a": 5.242, "b": 9.29, "c": 13.467}, "sites": [["Sr", "8f", 0, 0.1591, 0.0836], ["Si", "8f", 0, 0.008, 0.6381], ["Si", "8f", 0, 0.1764, 0.8172], ["O", "8e", 0.25, 0.2515, 0.25], ["O", "8f", 0, 0.0144, 0.7569], ["O", "8f", 0, 0.1626, 0.3977], ["O", "16g", 0.2455, 0.0924, 0.9066]], "relaxed_in": "r²SCAN", "starting_structure": "a measured one from the Crystallography Open Database"}, "values": {"binding_energy_from_the_valence_band_top_eV": 131.91, "binding_energy_shift_eV": -2.29, "initial_state_part_eV": -4.27, "screening_part_eV": 1.99, "counted_from": "the valence band's top", "reference_counted_from": "the Fermi level"}, "ground_state": {"method": "r²SCAN", "program": "our DFT code", "energy_above_hull_meV_per_atom": 117, "magnetic_order": "none"}, "notes_on_the_results": {"notes": ["The remaining notes are on the crystal's structure and ground state.", "Learned potentials relaxed some other structures of this formula and put them higher, and DFT didn't calculate them, so one may still be lower."]}, "run_times": {"this_property": ["Our DFT code, r²SCAN DFPT permittivity and Born charges with their ground state (32 atoms, 30 k-points, further k-points of its own for the field's response): 21 s on 16 vCPUs (AMD EPYC).", "pydefect, image-charge correction: 2 s on 4 vCPUs (AMD EPYC).", "Its runs, timed or not, include those on its reference."]}}